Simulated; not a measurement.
{"formula": "MgMnV(PO4)2F2", "space_group": "P1", "property": "refractive index and optical absorption", "method": {"name": "r²SCAN+U by independent particles, moved to HSE06's gap, without excitons, local fields, phonons or spin–orbit coupling", "program": "dft", "known_error": "We have no test on magnets, and in our tests on 54 other crystals with direct gaps over 1.2 eV, it missed the refractive index measured below the gap by 3% on average."}, "notes": ["HSE06 can hold up moments and open a false gap in a compound that is really a metal, as many with one d electron or a mixed valence are.", "The onsets share the error of HSE06's gap. In our tests on 44 magnetic insulators of 3d metals, HSE06 missed the measured gap, mostly an edge of absorption, by 0.7 eV on average, and was usually too wide.", "The remaining notes are on the crystal's structure and ground state.", "In our tests on oxides, the gap in r²SCAN with a U missed measured ones by 0.5 eV on average, and was about as often too wide as too narrow.", "r²SCAN+U can choose the wrong magnetic order, or give one to a crystal that really has none."], "caution": "Some of these results are doubtful; see the notes after them.", "structure": {"cell": {"a": 5.265, "b": 5.277, "c": 7.464, "alpha": 105.65, "beta": 109.98, "gamma": 97.18}, "sites": [["Mg", "1a", 0, 0, 0], ["Mn", "1a", 0.411, 0.0818, 0.7997], ["V", "1a", -0.0662, 0.5943, 0.3315], ["P", "1a", 0.3063, 0.6287, 0.0582], ["P", "1a", 0.5715, 0.5413, 0.5961], ["O", "1a", 0.1118, 0.7366, 0.1668], ["O", "1a", 0.2737, 0.4823, 0.4372], ["O", "1a", 0.2501, 0.7733, 0.9007], ["O", "1a", 0.2192, 0.3184, 0.9714], ["O", "1a", 0.6019, 0.3645, 0.7243], ["O", "1a", 0.68, 0.8409, 0.7302], ["O", "1a", 0.6146, 0.7227, 0.1986], ["O", "1a", 0.7584, 0.4771, 0.4705], ["F", "1a", 0.078, -0.0619, 0.5223], ["F", "1a", 0.7995, 0.2394, 0.112]], "relaxed_in": "r²SCAN+U (U = 1.7 eV on Mn and 1 eV on V)", "starting_structure": "a calculated one from the Materials Project"}, "values": {"refractive_index_at_long_wavelengths": 1.86, "electronic_permittivity": 3.49, "refractive_index_at_589_nm": 1.41, "refractive_index_at_589_nm_by_polarisation": {"at 29° from c": 0.92, "at 11° from b": 1.51, "at 48° from a": 1.8}, "birefringence_at_long_wavelengths": 0.37, "birefringence_at_589_nm": 0.878, "abbe_number": null, "onset_of_direct_absorption_at_1_per_μm_eV": 1.65, "onset_above_band_gap_eV": 0.01, "onset_of_direct_absorption_at_10_per_μm_eV": 1.83, "direct_absorption_at_589_nm_per_μm": 8.7, "efficiency_of_an_ideal_solar_cell_0.5_μm_thick_by_direct_absorption_percent": 23.2}, "ground_state": {"method": "r²SCAN+U", "program": "dft", "energy_above_hull_meV_per_atom": 61, "magnetic_order": "antiferromagnetic"}, "notes_on_the_results": {"notes": ["Every transition is moved up by 1.07 eV, which makes the least direct gap 1.65 eV, as in HSE06. That is also its band gap, to within 0.02 eV.", "The transition across r²SCAN+U's least direct gap is weak: its Kane energy 2|p|²/m is 0.04 eV, as a mean over polarisations. No transition at that point up to 3.0 eV higher has a mean Kane energy of 1 eV.", "Some polarisation reaches 1 per μm at 1.65 eV, but from 2.22 to 2.49 eV none does, and only at 2.69 eV do they all. The first polarisation lies at 46° from a and the last at 55° from a, 90° apart. In between, the strongest absorption falls back to 0.00 per μm, at 2.34 eV.", "Up to 9 eV, the mean ε₂, smoothed by 0.1 eV, has 7 peaks, of which the lowest in energy and the most prominent are 2.6 at 1.9 eV, 1.8 at 4.0 eV, 1.6 at 6.5 eV and 1.3 at 8.2 eV.", "Light of 589 nm lies above the direct gap, so the index there is the real part of a complex one, which we haven't tested and which can change fast with the wavelength. The mean index doesn't rise from 656 nm to 486, where it is 2.05 and 1.85, so it has no Abbe number.", "The mean indices, the absorption, its onsets and the efficiency are from n and k averaged over the three principal polarisations, whose permittivities are the eigenvalues of the complex tensor. The electronic permittivity is the mean of those eigenvalues in the static limit, and so needn't be the mean index squared. At 589 nm the three polarisations have indices of 0.95, 1.48 and 1.80, and coefficients 4πk/λ of 25, 1.1 and 0.42 per μm. The principal polarisations aren't all linear here, so their indices differ from those of linear ones, which give the birefringence. The onsets that are given for single polarisations are for linear ones, which needn't be these. Where the polarisations differ much, a real film or powder can be far from their mean, depending on its grains' size and orientation. Strong transitions at lower photon energies push at least one polarisation's ε₁ near or below zero there. Local fields and those transitions' lifetimes would move and weaken that resonance, so the values at this wavelength are only rough.", "Sunlight (AM1.5G) offers 24.5 mA/cm² above the band gap of 1.64 eV, of which a film 500 nm thick on a mirror, with no reflection at its front, absorbs 19.0. With only the radiative loss of a perfect absorber with that gap, a film's efficiency would be 23.2%. That is as uncertain as the absorption near the edge.", "The shift exceeds the gap that it corrects, so the strength of the absorption near the edge is uncertain. Where that absorption is strong, the index is uncertain too, even at long wavelengths. In a magnet one shift for all transitions is crude, and those within an ion's own shell, which colour many such crystals, are missing.", "The remaining notes are on the crystal's structure and ground state.", "The crystal's relaxation moved far from the starting structure.", "Another structure of this formula, one from the Materials Project in space group P-1, lies 6 meV per atom below the crystal."]}, "run_times": {"this_property": ["HSE06 single point with band energies (30 atoms, 24 k-points, bands at 4 k-points, spin-polarised): 2.4 min on 16 vCPUs (Intel Xeon).", "r²SCAN+U single point with independent-particle optics (30 atoms, 135 k-points, 212 bands, k·p interpolation between the k-points, spin-polarised): 6.5 min on 16 vCPUs (Intel Xeon).", "r²SCAN+U single point with independent-particle optics (30 atoms, 135 k-points, 1 k-point for the optics, 58 empty bands, spin-polarised): 83 s on 16 vCPUs (AMD EPYC).", "Together these used 2.7 vCPU-hours."]}}